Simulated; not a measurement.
{"material": "amorphous Al₅₆Nb₄₄ oxide", "family": "amorphous high-κ oxides", "design": {"base": "Al", "second": "Nb", "second_percent": 44, "third": null, "third_percent": 0, "fourth": null, "fourth_percent": 0, "nitrogen": 0}, "nominal_atomic_percent": {"Al": 19.05, "Nb": 14.97, "O": 65.99}, "method": "One cell of this glass, which learned potentials quenched from the melt and DFT then relaxed. One cell's values scatter about the glass's. Springs kept the hot anions from pairing. So fast a quench leaves more disorder than a real glass has, and the composition may really crystallise or unmix. VASP then calculated the cells in r²SCAN+rVV10 at one k-point, without spin. A cell counts as relaxed if no force is over 0.15 eV/Å. A learned potential proposes how the ions follow a strain or a field, and directions in which it slides are pinned. That can leave one cell's modulus a fifth too high. The moduli are Voigt's averages, an upper bound. Neighbours are counted within 1.32 times the cation's usual distance to its three nearest anions, and their means are over the cations. The mean bond length averages each kind of bond's median. The formation energy is from the elements' crystals and molecules, whose runs had their own cutoff and k-meshes, with no correction. The electrons' responses are plain r²SCAN's. The spectrum is of independent electrons on a finer mesh, with the empty bands raised by HSE06's shift. Tauc's line is fitted where α is 30,000 to 200,000 per cm, and no gap is given where it ends well below the cells' lowest transitions. The index is at 633 nm, from ε∞ in a finite field, with that spectrum's dispersion.", "check_against_measurements": {"summary": "Against measurements on dense films and bulk glasses of oxides and oxynitrides, this method's mean error, and its root-mean-square error in a change, were: density 1% low and 5% (45 cases); Young's modulus 18% low and 21% (29 cases); index 1% high and 3% (34 cases); dielectric constant κ 3% low and 37% (76 cases); Tauc gap 13% low and 23% (31 cases, and 1 with no value). Over amorphous materials of all sorts, they were 1% high and 2% for 50 bond lengths, and 1% high and 13% for 53 coordination numbers. No formation energy or thermal conductivity was compared.", "properties": {"density": {"bar": "met", "least_change_taken_as_resolved": "12%"}, "Young's modulus": {"bar": "missed, with an error in a change of 21% (23% among films), against a bar of 11% and 64% for predicting no change", "least_change_taken_as_resolved": "26%"}, "refractive index": {"bar": "missed, with an error in a change of 4.1% among films, against a bar of 3.5% and 19% for predicting no change", "least_change_taken_as_resolved": "7%"}, "dielectric constant κ": {"bar": "missed, with an error in a change of 37% (45% among films), against a bar of 15% and 90% for predicting no change", "least_change_taken_as_resolved": "57%"}, "Tauc gap": {"bar": "missed, with an error in a change of 23%, against a bar of 9% and 39% for predicting no change", "least_change_taken_as_resolved": "26%"}, "mean bond length": {"bar": "missed, with an error in a change of 2.7% among films, against a bar of 2% and 22% for predicting no change", "least_change_taken_as_resolved": "4%"}, "mean coordination number": {"bar": "missed, with an error in a change of 13% (15% among films), against a bar of 10% and 69% for predicting no change", "least_change_taken_as_resolved": "17%"}}}, "atoms_in_the_cell": {"Al": 19, "Nb": 15, "O": 66}, "density_g_per_cm3": 3.978, "youngs_modulus_gpa": 103.045, "mean_coordination": 5.147, "mean_bond_length_angstrom": 1.901, "formation_energy_ev_per_atom": -3.031, "bulk_modulus_gpa": 82.269, "shear_modulus_gpa": 39.901, "failures": [], "structure_from_the_learned_potential": {"cubic_cell_side_angstrom": 10.742, "positions_angstrom": {"Al": [[1.161, 9.856, 1.311], [8.31, 2.485, 10.396], [3.093, 7.978, 6.12], [8.075, 2.457, 2.865], [9.471, 4.756, 3.861], [9.35, 4.789, 0.963], [1.076, 8.679, 8.916], [3.437, 7.663, 0.266], [4.873, 5.386, 1.36], [9.694, 5.938, 6.828], [4.49, 10.694, 6.524], [10.398, 7.152, 0.348], [1.611, 3.481, 4.768], [5.269, 0.486, 3.369], [6.981, 1.555, 5.231], [8.471, 10.64, 0.95], [7.568, 4.103, 6.101], [1.837, 5.221, 1.602], [9.23, 8.086, 2.746]], "Nb": [[6.928, 7.675, 0.939], [5.629, 2.062, 8.388], [1.999, 6.105, 8.125], [4.519, 5.44, 4.826], [0.717, 7.203, 4.173], [1.864, 0.13, 4.659], [0.598, 2.057, 2.091], [10.672, 0.514, 9.575], [5.698, 8.409, 8.337], [6.981, 5.391, 9.171], [4.109, 8.629, 3.062], [3.68, 2.248, 0.835], [9.559, 10.592, 4.225], [2.452, 2.769, 7.945], [8.846, 8.807, 8.449]], "O": [[4.029, 2.479, 7.094], [9.619, 1.995, 9.341], [5.394, 0.647, 5.224], [3.542, 10.419, 3.627], [2.736, 8.79, 1.532], [3.213, 4.172, 4.675], [3.948, 2.147, 9.684], [6.803, 2.498, 6.845], [4.497, 8.89, 6.805], [10.44, 0.47, 0.843], [6.12, 5.915, 0.186], [8.932, 10.197, 9.979], [10.721, 8.358, 1.583], [1.385, 3.246, 6.505], [7.226, 9.441, 7.728], [3.267, 5.928, 0.815], [8.183, 0.227, 5.336], [4.239, 7.455, 4.607], [4.804, 3.668, 1.11], [7.063, 9.461, 0.683], [4.948, 7.604, 1.549], [8.24, 4.247, 10.37], [8.008, 3.0, 4.737], [10.331, 3.126, 1.012], [10.542, 9.899, 8.137], [2.139, 7.253, 9.717], [5.136, 5.416, 3.11], [8.787, 9.879, 2.539], [5.784, 6.64, 7.976], [1.323, 9.81, 10.232], [2.654, 4.469, 8.821], [8.188, 5.027, 7.71], [9.903, 6.411, 3.231], [4.606, 8.424, 9.826], [9.994, 8.627, 4.308], [2.034, 8.62, 4.743], [2.009, 1.092, 1.157], [8.901, 5.175, 5.454], [8.766, 6.577, 0.721], [1.834, 1.905, 3.968], [1.449, 1.433, 8.775], [2.156, 3.472, 1.683], [0.829, 10.473, 2.997], [4.659, 1.05, 1.762], [2.791, 0.175, 6.287], [1.895, 6.256, 3.079], [0.198, 0.137, 5.515], [9.193, 7.6, 7.11], [7.529, 7.565, 2.646], [6.893, 1.811, 9.632], [10.34, 7.791, 9.494], [1.855, 8.101, 7.438], [0.282, 3.907, 3.718], [0.267, 5.595, 8.031], [7.47, 7.643, 9.499], [5.688, 9.489, 3.137], [9.701, 1.573, 3.252], [8.066, 1.643, 1.179], [0.315, 5.561, 0.748], [8.523, 4.188, 2.462], [0.511, 6.222, 5.65], [5.989, 4.871, 5.725], [6.692, 1.51, 3.405], [3.22, 6.209, 6.572], [5.797, 4.129, 8.832], [5.225, 0.27, 8.079]]}}, "structure_relaxed_by_dft": {"cubic_cell_side_angstrom": 10.733, "positions_angstrom": {"Al": [[1.159, 9.864, 1.312], [8.314, 2.491, 10.392], [3.105, 7.963, 6.116], [8.056, 2.465, 2.861], [9.46, 4.748, 3.855], [9.343, 4.791, 0.954], [1.086, 8.67, 8.914], [3.426, 7.659, 0.264], [4.874, 5.369, 1.363], [9.689, 5.917, 6.834], [4.487, 10.684, 6.531], [10.404, 7.145, 0.344], [1.613, 3.478, 4.763], [5.254, 0.486, 3.374], [6.962, 1.569, 5.221], [8.462, 10.635, 0.95], [7.562, 4.1, 6.1], [1.844, 5.21, 1.603], [9.222, 8.076, 2.738]], "Nb": [[6.922, 7.682, 0.903], [5.626, 2.051, 8.391], [1.994, 6.093, 8.104], [4.514, 5.437, 4.827], [0.719, 7.2, 4.177], [1.863, 0.116, 4.673], [0.594, 2.054, 2.096], [10.676, 0.522, 9.575], [5.699, 8.423, 8.339], [6.959, 5.394, 9.154], [4.125, 8.619, 3.049], [3.675, 2.233, 0.833], [9.548, 10.588, 4.21], [2.464, 2.773, 7.939], [8.865, 8.811, 8.438]], "O": [[4.036, 2.462, 7.077], [9.61, 1.992, 9.328], [5.385, 0.644, 5.227], [3.529, 10.396, 3.631], [2.726, 8.785, 1.535], [3.211, 4.164, 4.658], [3.947, 2.151, 9.668], [6.798, 2.494, 6.84], [4.494, 8.886, 6.795], [10.428, 0.471, 0.858], [6.112, 5.906, 0.188], [8.944, 10.177, 9.978], [10.714, 8.354, 1.578], [1.392, 3.262, 6.503], [7.232, 9.445, 7.729], [3.269, 5.918, 0.815], [8.16, 0.235, 5.308], [4.229, 7.456, 4.602], [4.805, 3.65, 1.123], [7.045, 9.479, 0.672], [4.944, 7.613, 1.529], [8.23, 4.25, 10.359], [7.993, 3.01, 4.721], [10.321, 3.121, 1.007], [10.557, 9.899, 8.123], [2.125, 7.24, 9.716], [5.133, 5.432, 3.104], [8.777, 9.867, 2.532], [5.769, 6.645, 7.974], [1.325, 9.804, 10.227], [2.677, 4.474, 8.808], [8.178, 5.012, 7.707], [9.894, 6.406, 3.239], [4.588, 8.42, 9.818], [9.989, 8.62, 4.297], [2.015, 8.618, 4.771], [2.004, 1.073, 1.153], [8.905, 5.164, 5.454], [8.768, 6.576, 0.699], [1.83, 1.897, 3.977], [1.46, 1.437, 8.784], [2.161, 3.458, 1.678], [0.811, 10.481, 3.0], [4.642, 1.024, 1.758], [2.786, 0.196, 6.297], [1.894, 6.24, 3.082], [0.191, 0.117, 5.522], [9.186, 7.581, 7.112], [7.523, 7.56, 2.613], [6.906, 1.804, 9.618], [10.335, 7.792, 9.484], [1.874, 8.089, 7.442], [0.281, 3.893, 3.703], [0.257, 5.574, 8.042], [7.455, 7.643, 9.494], [5.698, 9.485, 3.145], [9.679, 1.579, 3.258], [8.058, 1.645, 1.18], [0.321, 5.554, 0.754], [8.512, 4.192, 2.453], [0.515, 6.216, 5.658], [5.987, 4.876, 5.728], [6.66, 1.531, 3.392], [3.221, 6.195, 6.545], [5.783, 4.118, 8.824], [5.221, 0.247, 8.088]]}}, "run_times": ["melt and quench on the learned potential PET-MAD-S 1.6 (with VASP's single points, to correct its pressure), 6 runs (100 atoms): 3,961 to 5,962 s each on 4 vCPUs (Intel Xeon).", "r²SCAN+rVV10 relaxation in VASP, 6 runs (100 atoms): 253 to 2,005 s each on 16 vCPUs (AMD EPYC, Intel Xeon).", "r²SCAN response to a field in VASP, 4 runs (100 atoms): 1,147 to 3,046 s each on 16 vCPUs (AMD EPYC, Intel Xeon).", "r²SCAN+rVV10 force constants in VASP, 4 runs (100 atoms): 424 to 751 s each on 16 vCPUs (AMD EPYC, Intel Xeon).", "r²SCAN+rVV10 elastic constants in VASP, 6 runs (100 atoms): 616 to 2,523 s each on 16 vCPUs (AMD EPYC, Intel Xeon).", "HSE06 levels in VASP, 4 runs (100 atoms): 127 to 232 s each on 16 vCPUs (AMD EPYC, Intel Xeon).", "r²SCAN optical spectrum in VASP, 4 runs (100 atoms): 659 to 996 s each on 16 vCPUs (AMD EPYC)."]}